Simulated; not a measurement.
{"material": "amorphous Ga₁₄Sb₆Te₄₆.₄Se₃₃.₆", "family": "chalcogenide glasses", "design": {"Ge": 0, "As": 0, "Sb": 6, "Si": 0, "Ga": 14, "chalcogens": {"Te": 58, "Se": 42}}, "nominal_atomic_percent": {"Ga": 14, "Sb": 6, "Te": 46.4, "Se": 33.6}, "method": "One small cell of this glass, which a learned potential quenched from the melt. r²SCAN-D3 in the DFT code relaxed the atoms without spin, in a cell whose volume the potential had set, and HSE06 was run on the result. A gap lies between a cell's highest filled and lowest empty levels at Γ. The gap without tail states leaves about four orbitals per hundred atoms out of each band. The formation energy is from the elements' crystals, with no correction. The quench is many orders of magnitude faster than any real melt's, and the glass has no hydrogen or pores, so a deposited film may be denser or lighter. This composition may crystallise or unmix when it is really melted. In tests r²SCAN-D3 lowered the potential's resting cells by 20 to 75 meV/atom, so the potential's structures are approximate. No glass with Sb and without Ge was compared with measurements. In such selenides this potential has given Sb four Se at 2.72 Å, where measured Ge–Ga–Sb–Se glasses have three at 2.58 Å, so this network may be its artefact.", "check_against_measurements": "None of these values has been checked against measurements.", "atoms_in_the_cell": {"Ga": 11, "Sb": 5, "Se": 27, "Te": 37}, "shows_crystalline_order": false, "formation_energy_ev_per_atom": -0.152, "r2scan_gap_ev": 0.146, "r2scan_gap_without_tail_states_ev": 0.935, "hse06_gap_ev": 0.249, "hse06_gap_without_tail_states_ev": 1.235, "relaxation": {"converged": true, "steps": 26, "energy_change_ev": -3.634, "largest_force_left_ev_per_angstrom": 0.044}, "structure_from_the_learned_potential": {"cubic_cell_side_angstrom": 13.73, "positions_angstrom": {"Ga": [[7.477, 11.943, 8.352], [8.257, 11.578, 11.908], [5.729, 12.249, 0.817], [13.598, 13.01, 9.204], [10.101, 0.424, 9.849], [3.41, 9.153, 0.709], [1.568, 10.063, 7.452], [12.678, 2.437, 8.153], [6.44, 12.868, 4.646], [6.845, 1.511, 2.004], [3.677, 12.556, 8.379]], "Sb": [[0.072, 9.06, 0.376], [13.119, 2.126, 12.411], [9.833, 8.559, 10.617], [7.686, 8.025, 7.187], [1.842, 10.536, 10.981]], "Se": [[13.462, 10.596, 9.005], [2.959, 13.208, 6.18], [12.071, 12.264, 1.703], [13.01, 4.116, 6.459], [1.368, 11.524, 5.577], [0.199, 11.313, 12.843], [7.79, 11.114, 0.469], [2.075, 7.933, 12.79], [8.846, 5.805, 7.97], [1.693, 9.973, 2.164], [4.579, 3.044, 10.81], [7.07, 10.377, 10.176], [8.377, 3.015, 0.868], [12.133, 13.61, 11.108], [2.111, 13.195, 10.187], [8.211, 0.345, 11.434], [8.155, 13.609, 3.195], [12.92, 0.299, 7.219], [12.396, 8.041, 11.079], [6.778, 11.068, 6.21], [10.404, 2.742, 9.076], [3.726, 10.16, 8.508], [5.131, 8.168, 2.077], [5.488, 0.763, 0.187], [10.5, 10.745, 11.728], [8.275, 7.723, 4.673], [9.788, 12.552, 8.142]], "Te": [[11.918, 7.401, 3.198], [4.342, 8.783, 4.434], [7.258, 5.422, 4.13], [1.757, 0.939, 13.439], [0.849, 2.817, 9.967], [12.143, 1.29, 2.044], [6.534, 6.583, 10.741], [5.657, 1.368, 6.036], [4.392, 10.846, 12.728], [11.163, 6.654, 7.283], [2.111, 5.483, 2.291], [4.747, 6.411, 7.826], [4.485, 12.064, 3.115], [0.101, 4.943, 0.33], [9.712, 1.112, 13.623], [2.142, 6.522, 9.055], [9.364, 3.669, 4.557], [10.905, 11.585, 3.826], [10.141, 8.825, 1.616], [1.451, 3.121, 5.525], [9.756, 6.687, 13.521], [11.884, 4.324, 2.19], [12.697, 9.659, 4.748], [10.483, 4.447, 11.331], [8.317, 2.144, 6.591], [5.072, 2.786, 3.515], [3.814, 6.16, 5.173], [3.255, 4.971, 11.922], [2.973, 2.855, 7.792], [10.317, 9.346, 7.779], [4.161, 4.337, 0.873], [7.014, 7.112, 13.424], [5.854, 0.169, 9.025], [12.918, 5.61, 10.479], [0.833, 7.616, 6.838], [7.04, 3.854, 10.868], [1.206, 1.261, 2.369]]}}, "structure_relaxed_by_dft": {"cubic_cell_side_angstrom": 13.73, "positions_angstrom": {"Ga": [[7.662, 12.107, 8.395], [8.462, 11.557, 11.963], [5.728, 11.746, 0.768], [0.072, 12.95, 9.282], [10.3, 0.357, 10.038], [3.245, 8.813, 0.958], [1.79, 10.258, 7.457], [12.689, 2.384, 8.163], [6.752, 12.857, 4.737], [6.87, 1.188, 1.756], [3.826, 12.646, 8.439]], "Sb": [[13.698, 9.354, 0.617], [13.27, 2.174, 12.242], [9.897, 8.688, 10.565], [7.454, 7.725, 7.299], [2.029, 10.511, 11.165]], "Se": [[13.698, 10.544, 9.058], [2.841, 13.548, 6.396], [11.715, 11.913, 1.828], [12.204, 3.947, 6.415], [1.719, 11.65, 5.517], [0.646, 11.543, 13.101], [8.076, 11.154, 0.589], [1.655, 7.745, 13.125], [9.177, 5.848, 8.043], [1.664, 9.676, 2.531], [4.426, 3.29, 10.843], [7.174, 10.559, 10.204], [8.25, 2.872, 0.648], [12.349, 13.575, 11.232], [2.309, 13.135, 10.342], [8.433, 0.31, 11.58], [8.393, 0.004, 3.261], [13.093, 0.252, 7.298], [12.293, 7.976, 11.408], [7.321, 11.085, 6.22], [10.406, 2.698, 9.228], [3.969, 10.276, 8.424], [5.222, 8.191, 2.295], [5.662, 0.212, 13.658], [10.714, 10.794, 11.722], [7.979, 7.588, 4.737], [9.882, 12.897, 8.065]], "Te": [[11.961, 7.398, 2.708], [4.564, 9.499, 4.363], [6.788, 5.594, 3.693], [1.933, 1.003, 13.332], [0.862, 2.973, 9.867], [12.287, 0.749, 2.403], [6.257, 6.939, 11.092], [5.597, 1.277, 5.975], [4.564, 10.113, 12.824], [11.31, 7.062, 7.32], [2.22, 5.404, 2.328], [5.351, 5.788, 7.679], [4.628, 12.112, 3.213], [13.637, 4.978, 0.667], [9.853, 1.078, 13.66], [2.028, 7.052, 9.488], [8.563, 3.506, 4.107], [10.389, 11.265, 3.902], [9.697, 8.964, 1.541], [0.452, 3.468, 4.851], [9.519, 6.913, 13.4], [11.76, 3.992, 2.325], [12.298, 9.32, 4.628], [10.753, 4.265, 11.25], [7.999, 2.712, 6.609], [4.855, 2.066, 3.25], [3.602, 6.561, 5.478], [3.129, 5.076, 12.013], [2.665, 3.844, 6.332], [10.45, 9.624, 7.765], [4.119, 4.17, 0.861], [6.829, 6.289, 13.729], [5.966, 0.35, 8.933], [13.144, 5.786, 10.25], [1.275, 7.646, 6.897], [6.729, 4.434, 10.15], [1.297, 0.974, 2.311]]}}, "run_times": ["a learned potential's quench at 0.5 K/ps in LAMMPS, 4 melts to a run, 4 runs (399 to 401 atoms): 6,125 to 7,529 s each on 4 vCPUs (AMD EPYC).", "a learned potential's quench of 6 small cells in LAMMPS (80 atoms): 233 s on 4 vCPUs (Intel Xeon).", "r²SCAN-D3 relaxation, 6 runs (80 to 81 atoms): 225 to 657 s each on 16 vCPUs (AMD EPYC, Intel Xeon).", "r²SCAN-D3 single point, 6 runs (80 to 81 atoms): 9 to 50 s each on 16 vCPUs (AMD EPYC, Intel Xeon).", "HSE06 single point, 6 runs (80 to 81 atoms): 36 to 103 s each on 16 vCPUs (AMD EPYC, Intel Xeon)."]}